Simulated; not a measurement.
{"formula": "Rh4In3Ga", "space_group": "P4/mmm", "property": "relaxed structure and formation energy", "method": {"name": "r²SCAN", "program": "dft", "known_error": "On alloys and other crystals with few anions or none in our tests, it missed measured formation enthalpies by 0.05 eV per atom and volumes by 1.5% on average. Its competing phases and elements may have used any of our builds. Put on one zero, their energies agreed within 0.13 meV per atom in nine of ten, but about one magnetic run in fifty ended in another state."}, "notes": ["A learned potential took the relaxation's first steps, and DFT finished it. No distortion of lower symmetry was looked for, except any that an order of spins or orbitals brings, so the crystal may be unstable against one.", "The hull is built from a list of measured and predicted phases of these elements, in the same method. Most of those were relaxed by a learned potential and then loosely by DFT, which in a few left the potential's cell as it was.", "In our tests the cohesive energies of 22 transition metals missed by 0.4 eV per atom on average, and a compound carries its elements' errors in proportion.", "The states at the Fermi level are averaged over about 0.1 eV.", "A label such as Rh1 counts that element's sites, in the structure's order.", "The formation energy is relative to fcc Rh, tetragonal In and α-Ga.", "Our list of phases has no other structure of this formula, so none was compared."], "values": {"formation_energy_eV_per_atom": -0.565, "energy_above_hull_meV_per_atom": 6, "cohesive_energy_eV_per_atom": 4.54, "band_gap_eV": 0.0, "states_at_fermi_level_per_eV_per_atom": 0.29, "unenhanced_sommerfeld_coefficient_mJ_per_K2_per_mol_of_atoms": 0.68, "density_g_per_cm3": 10.9, "volume_Å3_per_atom": 15.72, "magnetic_order": "none", "dimensions_of_bonding": 3, "is_polar": false, "nearest_neighbours_Å": {"Rh–Ga": 2.61, "Rh–In": 2.76}, "neighbours": {"Rh1": "8 In (4 at 2.76 and 4 at 2.79 Å) and 4 Rh at 3.07 Å", "Rh2": "4 Ga at 2.61 Å, 4 In at 2.80 Å and 5 Rh (1 at 2.90 and 4 at 3.07 Å)", "In1": "8 Rh at 2.79 Å and 4 In at 3.07 Å", "In2": "8 Rh (4 at 2.76 and 4 at 2.80 Å) and 4 In at 3.07 Å", "Ga": "8 Rh at 2.61 Å [cube]"}, "shortest_distances_of_other_pairs_Å": {"Ga–Ga": 3.07, "In–Ga": 3.22}, "lowest_mixture_of_other_formulas": [{"formula": "RhIn", "space_group": "Pm-3m", "share_of_atoms": 0.688, "formation_energy_eV_per_atom": -0.515, "structure_is_from": "the Materials Project"}, {"formula": "Rh5InGa4", "space_group": "P4/mmm", "share_of_atoms": 0.312, "formation_energy_eV_per_atom": -0.693, "structure_is_from": "OQMD"}], "energy_above_that_mixture_meV_per_atom": 6}, "structure": {"cell": {"a": 3.071, "c": 13.34}, "sites": [["Rh", "2g", 0, 0, 0.1311], ["Rh", "2g", 0, 0, 0.3913], ["In", "1c", 0.5, 0.5, 0], ["In", "2h", 0.5, 0.5, 0.2584], ["Ga", "1d", 0.5, 0.5, 0.5]], "relaxed_in": "r²SCAN", "before_relaxation": {"source": "a calculated one from the Alexandria database", "space_group": "P4/mmm", "cell": {"a": 3.097, "c": 13.509}, "sites": [["Rh", "2g", 0, 0, 0.1309], ["Rh", "2g", 0, 0, 0.3912], ["In", "1c", 0.5, 0.5, 0], ["In", "2h", 0.5, 0.5, 0.2584], ["Ga", "1d", 0.5, 0.5, 0.5]]}}, "notes_on_the_results": {"notes": ["The relaxed crystal is itself among the listed phases, one from Alexandria.", "No lower state came from starting with parallel spins.", "Its electrons could fill whole bands, but these overlap the next by at least 1.85 eV."]}, "run_times": {"relaxation_and_ground_state": ["The learned potential PET-MAD, first guess at the structure, which DFT may not use (8 atoms): 14 s on 4 vCPUs (AMD EPYC).", "r²SCAN single point, 5 runs (8 atoms): from 8 s (256 k-points, light settings) to 16 s (676 k-points) on 4 vCPUs (AMD EPYC), summing to 62 s.", "r²SCAN relaxation (8 atoms, 288 k-points, 4 steps): 12 s on 4 vCPUs (AMD EPYC).", "r²SCAN relaxation (8 atoms, 676 k-points, 5 steps): 9 s on 16 vCPUs (AMD EPYC).", "r²SCAN single point with band energies (8 atoms, 324 k-points, bands at 198 k-points): 24 s on 4 vCPUs (AMD EPYC).", "Together these used 9.9 vCPU-minutes."]}}